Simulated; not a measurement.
{"formula": "VRuAs", "space_group": "F-43m", "property": "point defect", "of": {"defect": "As vacancy"}, "method": {"name": "DD-RSH-CAM supercell at one k-point, with the atoms held where r²SCAN left them after a search in PBEsol, and corrected for its size", "program": "VASP 6.6.1, with our DFT code for the band gap and the permittivities, and pydefect 0.10.1 for the correction"}, "notes": ["Charges from +3 to −1 were calculated, in a supercell of 48 atoms whose images lie 10.0 Å apart. There, at one mean-value k-point, away from Γ, VASP relaxed ten defect structures with PBEsol, and then, with r²SCAN, the best at each charge that the defect held. A relaxation stops, often at its first step in the second functional, once it is predicted to gain under 4 meV more in the first or 8 meV in the second, and that gain is counted. One that runs out of steps may have up to 50 meV left. The size correction (after Kumagai and Oba) uses a static permittivity of 45.", "VASP then ran DD-RSH-CAM on three of the defect's structures and on the perfect cell, with the atoms held. Those are the states that were stable in r²SCAN or might become so, and the hybrid hasn't tested any other charge. The valence-band top is the perfect cell's highest level, moved by r²SCAN's step from its k-point to the true top, and the gap of 1.0 eV is DD-RSH-CAM's by our DFT code. DD-RSH-CAM's share of exact exchange falls from 100% at short range to 4% at long range, which is the inverse of the crystal's electronic permittivity, and is half way between at 0.3 Å. Where a band edge is made of d levels whose shell isn't full, DD-RSH-CAM's gap can be far too wide: by 1 to 3 eV in the monoxides from MnO to NiO (Liu et al., 2020, J. Phys.: Condens. Matter 32, 015502). In our tests it is 0.7 eV too wide in TiO₂, whose shell is empty, and in LiCoO₂, whose cobalt has no moment, it is 6.5 eV where HSE06 gives 4.2."], "caution": "Some of these results are doubtful; see the notes after them.", "structure": {"cell": {"a": 5.75}, "sites": [["V", "4a", 0, 0, 0], ["Ru", "4c", 0.25, 0.25, 0.25], ["As", "4b", 0.5, 0.5, 0.5]], "relaxed_in": "r²SCAN", "starting_structure": "a calculated one from the Open Quantum Materials Database"}, "values": {"host_band_gap_eV": 1.0, "stable_charges": null, "transition_levels": null}, "ground_state": {"method": "r²SCAN", "program": "our DFT code", "energy_above_hull_meV_per_atom": 0, "magnetic_order": "none"}, "notes_on_the_results": {"notes": ["The study in r²SCAN has these doubts. A separate search, for the crystal's doping limits, found this defect lower, with a formation energy at the valence-band top of 5.85 eV at a charge of −2 and 7.30 eV at −3. So which charges are stable isn't settled, nor is any level or energy that this undercuts. The hybrid ran only on its structures, so a level beside a charge of +1, 0, −2 and −3 isn't settled here either.", "The defect seems to be neutral at every Fermi level, with no level found in the gap. No positive state was found to be stable in the gap. No negative state was found to be stable in the gap.", "Counting from the valence-band top, the study from r²SCAN's energies, in HSE06's gap of 1.2 eV, has (+1/0) at 1.11 eV. That puts (+1/0) 0.05 eV below HSE06's conduction-band bottom. Not all of that study's levels are settled.", "At a charge of 0, with one unpaired electron, its 4 nearest Ru (at first 2.49 Å away) move about 0.2 Å inwards, and its 6 nearest V (at first 2.87 Å away) move about 0.05 Å outwards.", "At a charge of 0, DD-RSH-CAM leaves a force of 0.9 eV/Å, net of any in the perfect cell, on an atom, so that state might gain up to some tenths of an eV by relaxing.", "At a charge of 0 the host's own atoms have taken moments in the hybrid, which the runs without spin lack. That can make it far too stable, so these levels and energies can't be trusted. This method has missed carriers that trap themselves on low-spin Co in its oxides, so it may miss one on Ru here, and a level near a band edge may in truth be deeper.", "In our runs such a defect very seldom keeps an odd electron at every Fermi level, so another stable charge and its level may well have been missed.", "The remaining notes are on the crystal's structure and ground state.", "Learned potentials relaxed some other structures of this formula and put them higher, and DFT didn't calculate them, so one may still be lower.", "In r²SCAN, a gap as narrow as this crystal's is often half the real one, or less."], "on_the_method": {"known_error": "This sort of defect wasn't checked systematically, but donors' levels deeper than 0.1 eV were 0.4 eV from measured ones on average, and anion vacancies' 0.2 eV."}}, "run_times": {"this_property": ["Our DFT code, r²SCAN DFPT permittivity and Born charges with their ground state (3 atoms, 8×8×8 k-mesh, further k-points of its own for the field's response): 16 s on 4 vCPUs (AMD EPYC).", "Our DFT code, RPA@r²SCAN dielectric matrix at one q-point with its ground state (3 atoms, 2×2×2 k-mesh, 427 empty bands, 150 eV screening cutoff): 4 s on 4 vCPUs (AMD EPYC).", "Our DFT code, DD-RSH-CAM single point (3 atoms, 7×7×7 k-mesh): 16 s on 16 vCPUs (AMD EPYC).", "Our DFT code, DD-RSH-CAM's screened stand-in single point with band energies (3 atoms, 7×7×7 k-mesh, bands at 7 k-points): 71 s on 16 vCPUs (AMD EPYC).", "Our DFT code, r²SCAN single point (3 atoms, 6×6×6 k-mesh): 5 s on 4 vCPUs (AMD EPYC).", "Our DFT code, HSE06 single point with band energies (3 atoms, 7×7×7 k-mesh, bands at 7 k-points): 45 s on 16 vCPUs (AMD EPYC).", "Our DFT code, r²SCAN single point with band energies (3 atoms, 7×7×7 k-mesh, bands at 4 k-points): 5 s on 4 vCPUs (AMD EPYC).", "Our DFT code, r²SCAN DFPT Γ-point phonons, permittivity and Born charges with their ground state (3 atoms, 8×8×8 k-mesh, further k-points of its own for the field's response): 19 s on 4 vCPUs (AMD EPYC).", "pydefect, finite-size charge corrections, 12 runs: 2 to 3 s each on 4 vCPUs (AMD EPYC), summing to 26 s.", "Its runs, timed or not, include those on the perfect crystal, and the semilocal search for the defect's structures."]}}